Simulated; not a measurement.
{"property": "how strain changes a hop's barrier", "host": "rhombohedral LaAlO3", "formula": "LaAlO3", "defect": "an interstitial Pd", "symbol": "Pd_i", "method": "Plane-wave PAW DFT, in a supercell of 160 sites with one k-point away from Γ, Gaussian smearing of 0.01 eV and no symmetry, at 0 K and without vibrations, dispersion or spin–orbit coupling. The starts are the lowest form and the highest saddle of the lowest path for long-range travel that a search with elastic bands had found in r²SCAN, without strain and with an older build. r²SCAN relaxed the atoms to 0.005 eV/Å without strain, and to 0.01 at each strain of the series. The saddle, to twice those forces, came from a minimum-mode search that tested its curvature and order once but not its ends, and was mostly followed by relaxations across that mode and our own Newton steps along it. HSE06, PBEsol and DD-r²SCAN each moved the atoms again, without strain. Each method has its own lattice and elastic constants, and its cutoff's middle is 570 eV in r²SCAN, 510 eV in HSE06, 510 eV in PBEsol and 570 eV in DD-r²SCAN. DD-r²SCAN is a dielectric-dependent global hybrid on r²SCAN, whose 22.6% of exact exchange is the inverse of r²SCAN's optical permittivity. Each relaxed cell was searched for lower electronic states. A strained one starts from the unstrained structure and magnetic order, so another form may come lower under strain. Dipoles come from the stress less the perfect supercell's, averaged over the defect's own symmetry.", "known_error": "This kind missed its check against measurements. The main methods missed five measured migration volumes, all small, by 93% of their mean size on average. Only one was in a host with a gap, germanium, where r²SCAN has the right sign but over twice the size. No saddle's anisotropy was checked. A migration volume can depend on the supercell's size, mostly in oxides and Ge. In r²SCAN a larger supercell changed 13 of 77 migration volumes by over 10% and 0.5 Å³, with a median of 19% among those. Ten of them were among the 32 in oxides, and two among the five in Ge.", "definitions": "Strain and stress are positive in tension. The conventional cell's a lies along x and its b in the plane of x and y, and tensors are listed as xx, yy, zz, yz, xz and xy. The elastic dipole is minus the formation energy's slope in the strain, with the atoms' chemical potentials fixed. The relaxation volume is that energy's slope in the pressure, where 1 Å³ is 6.24 meV/GPa. It's the crystal's change of volume at a fixed number of sites. An atom's listed neighbours are only its nearest, and may leave out bonds that are over about a tenth longer. The barrier is the saddle's energy over the lowest form's, which needn't lie beside it, and leaves out the defect's formation. The migration dipole is the saddle's less the mean over the lowest form's orientations, and a positive migration volume means that pressure raises the barrier. Under biaxial strain the crystal is a film on the named plane with a free face, and under uniaxial stress a bar along the named direction with free sides, both by linear elasticity. Slopes are for the printed orientation under each equivalent plane or direction. The series takes at each sign the one that lowers the energy most, as if the defect could turn, and does so for the form and the saddle separately, so it gives the easiest copy of this hop, which needn't be enough for long-range travel. The barrier's slopes hold only while a strain splits the lowest form's orientations by less than kT.", "notes": ["This host's stress is far from linear in a strain of 1%, so its elastic constants, and the volumes and slopes that rest on them, are rough.", "Another form lay within 0.15 eV of the lowest, and could fall below it under strain.", "Another path's top lay within 0.15 eV of this saddle, and could come lower under strain.", "This charge needn't be the stable one at a given Fermi level.", "PBEsol has no value for the lowest form, since an atom moved 0.68 Å from r²SCAN's structure.", "DD-r²SCAN has no value for the lowest form, since an atom moved 0.61 Å from r²SCAN's structure.", "In r²SCAN a first series tipped the lowest form into a form that is 0.02 eV lower even without strain, and all its values are for that form.", "At a volume change of -1.5% in r²SCAN, the lowest form may have changed its form, as an atom moved 0.58 Å.", "At a biaxial strain of -2% in r²SCAN, the lowest form may have changed its form, as an atom moved 0.76 Å and its energy is 134 meV higher than the stresses account for.", "At a uniaxial strain of +1% in r²SCAN, the lowest form may have changed its form, as its energy is 15 meV higher than the stresses account for.", "The series has no value for the lowest form at a biaxial strain of -1%, since the whole supercell distorted, so the strained host may not be stable around it.", "At a biaxial strain of -2% in r²SCAN, the saddle may have changed its form, as an atom moved 0.27 Å and its energy is 159 meV higher than the stresses account for."], "host_crystal": {"space_group": "R-3c", "a_b_c_Å": {"r²SCAN": [5.369, 5.369, 13.111], "HSE06": [5.359, 5.359, 13.07], "PBEsol": [5.354, 5.354, 13.05], "DD-r²SCAN": [5.341, 5.341, 13.046]}, "volume_per_atom_Å3": {"r²SCAN": 10.91, "HSE06": 10.83, "PBEsol": 10.8, "DD-r²SCAN": 10.74}, "bulk_modulus_GPa": {"r²SCAN": 200, "HSE06": 200, "PBEsol": 195, "DD-r²SCAN": 211}, "elastic_constants_in_r²SCAN_GPa": {"C11": 335, "C12": 164, "C13": 95, "C14": 47, "C24": -47, "C33": 427, "C44": 114, "C56": 47, "C66": 86}, "band_gap_eV": {"r²SCAN": 4.39, "HSE06": 5.46, "PBEsol": 3.94, "DD-r²SCAN": 6.22}, "gap_under_pressure_meV_per_GPa": {"r²SCAN": -5.9, "HSE06": -9.1, "PBEsol": -7.3, "DD-r²SCAN": -8.3}}, "lowest_form": {"charge": 0, "net_spin_μB": 0, "structure_in_r²SCAN": {"point_group_within_0.1_Å": "1", "in_words": "One Pd lies between the sites, with 2 O at 2.07 to 2.08 Å, 1 Al at 2.32 Å, 1 O at 2.44 Å, 2 La at 2.44 to 2.45 Å and 1 Al at 2.80 Å. The host's other largest moves are O by 0.61 Å, O by 0.50 Å, La by 0.45 Å and La by 0.44 Å.", "nearest_atoms_Å": ["Pd 0.00 0.00 0.00", "O -1.82 0.62 -0.76", "O 1.85 0.48 -0.84", "Al 0.09 1.33 -1.90", "O -1.35 -1.08 1.72", "La 0.09 1.45 1.95", "La 0.05 -2.34 -0.72", "Al -2.72 -0.38 0.52"]}, "Bader_charges_and_volumes_in_r²SCAN": "Pd +0.04 e and 13.7 Å³; the perfect host's Al +2.60 e and 3.0 Å³; the perfect host's La +2.14 e and 16.6 Å³; the perfect host's O -1.58 e and 11.6 Å³", "elastic_dipole_eV": {"r²SCAN": [35.2, 25.2, 33.2, 1.4, -0.7, -0.3], "HSE06": [33.9, 23.3, 33.8, 2.2, -0.4, -0.6]}, "relaxation_volume_Å3": {"r²SCAN": 24.9, "HSE06": 24.2}}, "saddle": {"charge": 0, "net_spin_μB": 0, "structure_in_r²SCAN": {"point_group_within_0.1_Å": "1", "in_words": "One Pd lies between the sites, with 3 O at 2.05 to 2.12 Å, 1 Al at 2.17 Å and 1 La at 2.23 Å. The host's other largest moves are La by 0.56 Å, Al by 0.56 Å, O by 0.52 Å and O by 0.46 Å.", "nearest_atoms_Å": ["Pd 0.00 0.00 0.00", "O 1.50 1.18 0.76", "O -1.87 0.60 0.78", "O 0.13 -1.97 0.77", "Al -0.11 -0.12 2.17", "La -0.08 -0.10 -2.23"]}, "Bader_charges_and_volumes_in_r²SCAN": "Pd -0.03 e and 14.5 Å³", "elastic_dipole_eV": {"r²SCAN": [30.9, 30.9, 48.1, -0.7, -0.9, 2.2], "HSE06": [30.7, 30.7, 48.4, -0.6, -0.7, 1.8], "PBEsol": [28.4, 28.5, 47.0, -0.5, -0.7, 1.5], "DD-r²SCAN": [31.8, 31.6, 49.9, -1.0, -1.5, 3.8]}, "relaxation_volume_Å3": {"r²SCAN": 29.1, "HSE06": 29.1, "PBEsol": 28.1, "DD-r²SCAN": 28.4}}, "hop": {"largest_moves_between_its_ends": "Pd by (1.2, -1.5, 0.0) Å", "barrier_eV": {"r²SCAN": 0.89, "HSE06": 0.88}, "migration_dipole_eV": {"r²SCAN": [0.7, 0.7, 14.8, -0.7, -0.9, 2.2], "HSE06": [2.1, 2.1, 14.6, -0.6, -0.7, 1.8]}, "migration_volume_Å3": {"r²SCAN": 4.2, "HSE06": 4.9}, "slopes_of_the_barrier": {"meV_per_%_of_biaxial_strain": {"(0 0 1)": {"r²SCAN": 51, "HSE06": 23}}, "meV_per_%_of_strain_under_uniaxial_stress": {"[1 0 0]": {"r²SCAN": 7, "HSE06": 2}, "[1 1 0]": {"r²SCAN": -21, "HSE06": -22}, "[0 1 0]": {"r²SCAN": 48, "HSE06": 35}}}, "classical_rates_with_an_assumed_prefactor_of_1e13_per_s": {"at_400_°C": {"log10_of_hops_per_s": {"r²SCAN": 6.4, "HSE06": 6.4}, "factor_at_1_GPa_of_pressure": {"r²SCAN": 0.64, "HSE06": 0.59}, "range_of_the_methods_in_decades": 0.1}}}, "agreement_of_the_methods": "Each of the defect's volumes and slopes has 2 to 4 methods. Of the 6 that aren't close to zero, they agree on every sign, and their range is a median 9% of the largest size. With r²SCAN in a supercell of 330 sites with its own shape and k-point, the migration volume is 3.6 Å³ against 4.2, which differs by 5% of the host's volume per atom. Its dipole's components change by up to 2.5 eV and its principal values by 2.6, of at most 14.9. The barrier there is 0.73 eV against 0.89, a change of 17%.", "series_in_r²SCAN": {"hydrostatic_pressure": {"volume_change_%": [-1.5, 0.0, 1.5], "pressure_GPa": [3.11, 0.0, -2.89], "lowest_form": {"change_in_formation_energy_meV": [450, 0, -473], "mean_distance_from_Pd_to_its_2_nearest_O_Å": [2.204, 2.076, 2.061]}, "saddle": {"change_in_formation_energy_meV": [552, 0, -539], "mean_distance_from_Pd_to_its_3_nearest_O_Å": [2.089, 2.093, 2.101]}, "barrier_eV": [0.988, 0.886, 0.819]}, "biaxial_strain_on_(0 0 1)": {"strain_%": [-2.0, -1.0, 0.0, 1.0, 2.0], "stress_GPa": [-9.87, -4.75, 0.0, 4.41, 8.51], "volume_change_per_unit_strain": 1.56, "lowest_form": {"change_in_formation_energy_meV": [904, null, 0, -480, -978], "mean_distance_from_Pd_to_its_2_nearest_O_Å": [2.222, null, 2.076, 2.062, 2.06]}, "saddle": {"change_in_formation_energy_meV": [937, 401, 0, -403, -796], "mean_distance_from_Pd_to_its_3_nearest_O_Å": [2.073, 2.086, 2.093, 2.106, 2.122]}, "barrier_eV": [0.918, null, 0.886, 0.963, 1.068]}, "uniaxial_stress_along_[1 0 0]_unless_another_is_named": {"strain_%": [-1.0, 0.0, 1.0], "stress_GPa": [-2.92, 0.0, 3.09], "volume_change_per_unit_strain": 0.35, "lowest_form": {"direction": ["[1 1 0]", null, "[1 0 0]"], "change_in_formation_energy_meV": [93, 0, -134], "mean_distance_from_Pd_to_its_2_nearest_O_Å": [2.067, 2.076, 2.062]}, "saddle": {"direction": ["[0 1 0]", null, "[1 1 0]"], "change_in_formation_energy_meV": [36, 0, -143], "mean_distance_from_Pd_to_its_3_nearest_O_Å": [2.108, 2.093, 2.129]}, "barrier_eV": [0.829, 0.886, 0.876]}}, "run_times": ["r²SCAN relaxation and search for lower states of the perfect supercell, in the DFT code (160 atoms): 339 s on 8 vCPUs (AMD EPYC).", "r²SCAN relaxation and search for lower states, in the DFT code, 2 runs (161 atoms): 458 to 502 s each on 8 vCPUs (AMD EPYC 9755).", "r²SCAN relaxations and searches for lower states under strain of the perfect supercell, in the DFT code, 5 runs (160 atoms): 477 to 950 s each on 8 vCPUs (AMD EPYC).", "r²SCAN relaxations and searches for lower states under strain, in the DFT code, 2 runs (161 atoms): 4,147 to 4,209 s each on 8 vCPUs (AMD EPYC 9755).", "r²SCAN saddle search and search for lower states, in the DFT code (161 atoms): 1,823 s on 8 vCPUs (AMD EPYC 9755).", "r²SCAN saddle searches and searches for lower states under strain, in the DFT code (161 atoms): 8,235 s on 8 vCPUs (AMD EPYC 9755).", "HSE06 relaxation and search for lower states of the perfect supercell, in the DFT code (160 atoms): 37 s on one H200.", "HSE06 relaxation and search for lower states, in the DFT code (161 atoms): 44 s on one H100.", "HSE06 saddle search and search for lower states, in the DFT code (161 atoms): 34 s on one H100.", "PBEsol relaxation and search for lower states of the perfect supercell, in the DFT code (160 atoms): 165 s on 8 vCPUs (AMD EPYC).", "PBEsol relaxation and search for lower states, in the DFT code (161 atoms): 299 s on 8 vCPUs (AMD EPYC 9755).", "PBEsol saddle search and search for lower states, in the DFT code (161 atoms): 244 s on 8 vCPUs (AMD EPYC 9755).", "DD-r²SCAN relaxation and search for lower states of the perfect supercell, in the DFT code (160 atoms): 49 s on one H200.", "DD-r²SCAN relaxation and search for lower states, in the DFT code (161 atoms): 56 s on one H100.", "DD-r²SCAN saddle search and search for lower states, in the DFT code (161 atoms): 59 s on one H100.", "r²SCAN relaxation and search for lower states of the perfect supercell, in the DFT code (330 atoms): 1,852 s on 16 vCPUs (Intel Xeon).", "r²SCAN relaxation and search for lower states, in the DFT code (331 atoms): 1,496 s on 16 vCPUs (Intel Xeon 6975P-C).", "r²SCAN saddle search and search for lower states, in the DFT code (331 atoms): 4,452 s on 16 vCPUs (Intel Xeon 6975P-C)."]}